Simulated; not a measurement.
{"formula": "LaPtCuSn2", "space_group": "I-4m2", "property": "orbital make-up of the electronic states", "method": {"name": "r²SCAN, with Löwdin's projections of the states", "program": "our DFT code", "known_error": "In our tests on 61 crystals, our DFT code and VASP agreed within 0.05 eV on a centre and 1 point on a share nine times in ten, but another choice of orbitals often changes a share by 10 to 60% of itself, and typically moves a centre by 0.1 eV, or by 0.3 for an early metal's d and 0.7 for a metal's p."}, "notes": ["Our DFT code projects the states on free atoms' orbitals, made orthogonal by Löwdin's method, and our own script averages over energy, so counts and shares are approximate.", "A shell's centre is the mean energy of the middle 80% of its filled states, over all its element's atoms, and its marks are the means around their 10% and 90% points. Its count includes its share of the bonds, so a formally empty shell has one too.", "Energies are from the Fermi level, and states are counted down to −12 eV, or −17 for La 5d, Sn 5s and Sn 5p. A shell may have gaps between its marks, so its centre is a mean and needn't be a level. Weight in a distant band can pull a mark far out, and the centre too.", "Densities of states are of both spins, and are converged to about 5%, except beside narrow peaks and in dips. Those at the Fermi level are averaged over about 0.1 eV, so beside a steep edge they take in its tail.", "The rest of the states lies in shells that aren't named, such as most elements' outer s, or in no orbital, as between the atoms. Most metals' empty p shells aren't projected on, so their neighbours' counts and shares take in part of that weight.", "The d shell of La is wide enough to take in part of the neighbours' states, so its weight in the filled states and at the Fermi level can be too high.", "The f shell of La is empty in the free atom, so its count is mixed in from other states, and its weight in the filled states and at the Fermi level depends much on the projection.", "These states are calculated without spin–orbit coupling, which would split Pt 5d and Sn 5p."], "caution": "The crystal's structure or ground state is in some doubt; see the notes after the results.", "structure": {"cell": {"a": 4.565, "c": 10.826}, "sites": [["La", "2a", 0, 0, 0], ["Pt", "2c", 0, 0.5, 0.25], ["Cu", "2d", 0, 0.5, 0.75], ["Sn", "4e", 0, 0, 0.3693]], "relaxed_in": "r²SCAN", "starting_structure": "a guess, made by putting other elements into a structure that a learned potential had relaxed, and scaling its cell"}, "values": {"filled_shells": {"La 5d": {"electrons_per_atom": 2.1, "centre_eV": -2.15, "lower_mark_eV": -6.9, "upper_mark_eV": -0.3}, "La 4f": {"electrons_per_atom": 0.2, "centre_eV": -1.7, "lower_mark_eV": -4.8, "upper_mark_eV": -0.2}, "Pt 5d": {"electrons_per_atom": 9.1, "centre_eV": -3.37, "lower_mark_eV": -4.8, "upper_mark_eV": -1.5}, "Cu 3d": {"electrons_per_atom": 9.7, "centre_eV": -3.09, "lower_mark_eV": -3.8, "upper_mark_eV": -2.3}, "Sn 5s": {"electrons_per_atom": 1.4, "centre_eV": -7.93, "lower_mark_eV": -9.6, "upper_mark_eV": -2.5}, "Sn 5p": {"electrons_per_atom": 2.9, "centre_eV": -3.11, "lower_mark_eV": -5.9, "upper_mark_eV": -0.7}}, "states_at_the_fermi_level_per_eV_per_atom": 0.38, "mean_states_per_eV_per_atom_in_ranges_from_the_fermi_level": {"−1.5 to 0 eV": 0.6, "−0.3 to 0 eV": 0.42, "0 to 0.3 eV": 0.37, "0 to 1.5 eV": 0.35}, "shares_at_the_fermi_level_percent": {"La 5d": 33, "Sn 5p": 30, "Pt 5d": 12, "Cu 3d": 6, "La 4f": 5, "Sn 5s": 5, "the rest": 9}, "states_at_the_fermi_level_per_eV_per_atom_of_its_element": {"La 5d": 0.62, "La 4f": 0.094, "Pt 5d": 0.24, "Cu 3d": 0.11, "Sn 5s": 0.045, "Sn 5p": 0.29}}, "ground_state": {"method": "r²SCAN", "program": "our DFT code", "energy_above_hull_meV_per_atom": 91, "magnetic_order": "none"}, "notes_on_the_results": {"notes": ["Within 1.5 eV of the Fermi level the density of states, per eV and atom and averaged over about 0.1 eV, is highest (0.86) at the upper end of that range. Within 1.5 eV of the Fermi level it is lowest (0.21) at +0.90 eV.", "The remaining notes are on the crystal's structure and ground state.", "Another structure of this formula, one from OQMD in space group P2_1/m, lies 90 meV per atom below the crystal."]}, "run_times": {"this_property": ["Our DFT code, r²SCAN single point with density of states (5 atoms, 9×9×9 k-mesh, 16×16×16 k-mesh for the density of states): 92 s on 4 vCPUs (Intel Xeon)."]}}